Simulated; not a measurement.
{"material": "amorphous In₀.₈La₀.₂O₁.₅ on monolayer MoTe₂", "family": "amorphous insulators on monolayer channels", "design": {"channel": "MoTe2", "host": "In", "guest": "La", "share": 0.2, "nitrogen": 0}, "what": "one periodic stack of amorphous In₀.₈La₀.₂O₁.₅ and monolayer MoTe₂, with two interfaces", "formula": "In48La12Mo12H8O94Te24", "method": "A stack is periodic, with one perfect trigonal prismatic sheet of 12 formula units between the two faces of a film of the insulator. The film was melted and quenched alone by the learned potential PET-MAD, with every mass set to 25 u, and four hydrogens on each face, which extra anions balance (two H₂O in an oxide). Restraints kept it within 21 Å, the anions apart, and each hydrogen on an anion near its face. That potential, with D3's dispersion, laid the sheet on the film and set the stack's height. Then r²SCAN+rVV10 relaxed its atoms for up to about eight steps at Γ, and r²SCAN at one other k-point lined up the sheet and the film's middle by the potentials at their atoms. The insulator's edges are medians over 6 cells of the glass alone, which PET-MAD quenched and r²SCAN relaxed. They are from PBE0 with 1/ε∞ of exact exchange, in one snapshot of PET-MAD's zero-point and 300 K vibrations. The sheet is cut from the 2H crystal, as r²SCAN+rVV10 relaxes that. Its edges are the free sheet's in HSE06, each moved as spin–orbit coupling moves r²SCAN's. The code is our DFT code, but for the crystal, the spin–orbit shifts and the glass's ε∞, which are VASP's.", "check_against_measurements": {"summary": "This method failed its check, against 20 barriers for holes by photoemission on MoS₂ and WS₂ of one or more layers. A change of insulator was 1.31 eV off (root mean square), where 0.5 was allowed and predicting no change gives 1.28. The values were 1.0 eV off, and the worst, one each of TiO₂ and ZnO, 2.5 eV. Three changes of channel on silica were 0.95 eV off, against 0.57. Six conduction edges by internal photoemission were from 0.4 eV too low to 1.4 eV too high. These figures are from before hydrogen was tethered to the anions in the melt. The channel's gap, which the barrier for electrons subtracts, is unchecked, as are the density, the permittivity and the bonds.", "properties": {}}, "caveats": ["The barriers rest on the dipoles of the film's faces, which the potential and the assumed amount of hydrogen set, and the standard errors leave that out. The potential feels no long-range field, and nothing keeps a film unpolarised. So a stack's barriers are for the film's middle, between faces whose own can differ by 2 eV. An insulator that is grown on a sheet may meet it quite differently, and its screening of the sheet's gap isn't included.", "A stack has a gap if r²SCAN gives it over 0.3 eV at its one k-point. The others are averaged in, and the mean is unsound if they are the majority.", "By our own rule, a cell is partly crystallised if its cations' strongest Bragg peak is over half a perfect crystal's. Glassy ones have 0.15 to 0.4 of it, and some lie between.", "The hybrid's gaps of these glasses can miss those of real films by about 2 eV either way. Silica's is 9.9 eV against a measured 8.9 (Afanas'ev and Stesmans, 2000).", "The quick quench leaves defects in some films, such as molecules of water, or silicon with under four anions."], "this_stack": {"electron_barrier_ev": 0.005, "hole_barrier_ev": 1.8, "r2scan_gap_at_one_k_point_ev": 1.437}, "mean_of_all_stacks": {"electron_barrier_ev": 0.03, "hole_barrier_ev": 1.776, "percent_with_a_gap": 100.0}, "partly_crystallised": false, "strongest_bragg_peak_of_the_cations": 0.254, "closest_pair_across_without_hydrogen": {"atoms": "Te–O", "angstrom": 2.82}, "hydrogens_on_no_anion": 0, "oxygens_with_two_or_more_hydrogens": 0, "quench_ps": 15.6, "structure_from_learned_potential": {"lattice_angstrom": [[12.271, 0.0, 0.0], [-6.135, 10.627, 0.0], [0.0, 0.0, 26.257]], "sites_fractional": [["Mo", 0.142, 0.6507, 0.0606], ["Te", 0.8058, 0.3136, 0.994], ["Te", 0.8082, 0.318, 0.1305], ["Mo", 0.3064, 0.979, 0.0612], ["Te", 0.9746, 0.6511, 0.9928], ["Te", 0.9751, 0.6478, 0.1304], ["Mo", 0.1415, 0.1487, 0.0631], ["Te", 0.8066, 0.8165, 0.996], ["Te", 0.8082, 0.8134, 0.1329], ["Mo", 0.3092, 0.4797, 0.0614], ["Te", 0.9725, 0.1469, 0.9957], ["Te", 0.9764, 0.1516, 0.1321], ["Mo", 0.4725, 0.8134, 0.0641], ["Te", 0.1414, 0.4811, 0.9932], ["Te", 0.1436, 0.484, 0.1273], ["Mo", 0.4734, 0.313, 0.0622], ["Te", 0.1395, 0.9813, 0.9946], ["Te", 0.1422, 0.9817, 0.1309], ["Mo", 0.6417, 0.6484, 0.0637], ["Te", 0.3072, 0.3122, 0.9927], ["Te", 0.3095, 0.3149, 0.1314], ["Mo", 0.8083, 0.9819, 0.0652], ["Te", 0.4759, 0.6483, 0.9952], ["Te", 0.4729, 0.6453, 0.1315], ["Mo", 0.6397, 0.1485, 0.0636], ["Te", 0.3107, 0.815, 0.9926], ["Te", 0.3054, 0.8148, 0.1312], ["Mo", 0.8081, 0.4832, 0.0614], ["Te", 0.4744, 0.1468, 0.9938], ["Te", 0.4712, 0.1455, 0.1306], ["Mo", 0.9742, 0.8154, 0.063], ["Te", 0.6402, 0.4821, 0.9941], ["Te", 0.6404, 0.4792, 0.1305], ["Mo", 0.9735, 0.3152, 0.062], ["Te", 0.6402, 0.9807, 0.9976], ["Te", 0.6398, 0.9819, 0.1327], ["O", 0.0052, 0.2521, 0.7476], ["In", 0.88, 0.4567, 0.4094], ["In", 0.1461, 0.4366, 0.7711], ["O", 0.7755, 0.1684, 0.6116], ["O", 0.6955, 0.3385, 0.4277], ["In", 0.4554, 0.1261, 0.4946], ["O", 0.2911, 0.9718, 0.4664], ["O", 0.7029, 0.0606, 0.7079], ["La", 0.2679, 0.3266, 0.4857], ["O", 0.0147, 0.0253, 0.8814], ["O", 0.7421, 0.906, 0.627], ["O", 0.7489, 0.9939, 0.2997], ["O", 0.3229, 0.3035, 0.2824], ["O", 0.7798, 0.1966, 0.8212], ["O", 0.7846, 0.7144, 0.7256], ["O", 0.7858, 0.9964, 0.8975], ["In", 0.6573, 0.1947, 0.6684], ["In", 0.0828, 0.6614, 0.7696], ["In", 0.8462, 0.6622, 0.5265], ["O", 0.668, 0.1267, 0.3575], ["O", 0.5284, 0.0348, 0.4407], ["O", 0.7618, 0.243, 0.2517], ["O", 0.5637, 0.3106, 0.3189], ["O", 0.5151, 0.7664, 0.8835], ["O", 0.9671, 0.7306, 0.8056], ["O", 0.9195, 0.374, 0.3422], ["In", 0.1521, 0.9568, 0.5208], ["O", 0.1238, 0.7414, 0.2724], ["In", 0.0651, 0.3505, 0.3878], ["O", 0.2523, 0.3888, 0.7093], ["In", 0.7292, 0.3357, 0.5557], ["In", 0.7637, 0.6343, 0.8023], ["O", 0.2541, 0.1429, 0.6757], ["O", 0.5207, 0.3865, 0.6982], ["In", 0.0179, 0.4847, 0.6642], ["O", 0.4892, 0.6679, 0.6711], ["O", 0.3952, 0.821, 0.3501], ["O", 0.3789, 0.3566, 0.5866], ["O", 0.9795, 0.0982, 0.5621], ["In", 0.4301, 0.255, 0.6347], ["La", 0.0989, 0.571, 0.5153], ["O", 0.1601, 0.6016, 0.6122], ["In", 0.422, 0.1695, 0.2691], ["In", 0.5261, 0.2968, 0.7672], ["In", 0.8905, 0.9823, 0.351], ["O", 0.1501, 0.3921, 0.5375], ["O", 0.4537, 0.0042, 0.2716], ["O", 0.1536, 0.318, 0.8402], ["In", 0.816, 0.351, 0.7764], ["O", 0.718, 0.4544, 0.782], ["La", 0.8725, 0.7008, 0.2804], ["O", 0.8447, 0.3453, 0.6951], ["O", 0.4902, 0.8909, 0.6059], ["O", 0.4079, 0.5547, 0.3104], ["O", 0.549, 0.2786, 0.2139], ["La", 0.9972, 0.8802, 0.735], ["O", 0.8019, 0.1111, 0.5011], ["In", 0.6875, 0.7217, 0.4051], ["In", 0.8875, 0.1786, 0.6804], ["O", 0.6726, 0.5509, 0.2685], ["O", 0.3606, 0.0811, 0.3574], ["In", 0.9307, 0.9533, 0.6138], ["In", 0.3059, 0.0225, 0.7089], ["O", 0.2342, 0.0311, 0.263], ["O", 0.9023, 0.6009, 0.5905], ["O", 0.229, 0.7338, 0.8251], ["O", 0.8531, 0.7886, 0.3589], ["O", 0.336, 0.0958, 0.5612], ["O", 0.3664, 0.1072, 0.7831], ["O", 0.4237, 0.6068, 0.5615], ["In", 0.4699, 0.6927, 0.4889], ["O", 0.3063, 0.6945, 0.4595], ["In", 0.347, 0.8645, 0.423], ["In", 0.0065, 0.8452, 0.8721], ["O", 0.1968, 0.963, 0.8723], ["O", 0.0341, 0.896, 0.4495], ["In", 0.3681, 0.9595, 0.5931], ["La", 0.2553, 0.4533, 0.617], ["In", 0.6983, 0.8241, 0.855], ["O", 0.4822, 0.5059, 0.4816], ["O", 0.9813, 0.6289, 0.6943], ["O", 0.482, 0.9512, 0.8368], ["O", 0.9607, 0.8626, 0.549], ["In", 0.0315, 0.5413, 0.2987], ["O", 0.59, 0.1444, 0.5456], ["La", 0.7617, 0.5571, 0.6642], ["O", 0.173, 0.5247, 0.3398], ["In", 0.5646, 0.9557, 0.3155], ["O", 0.6793, 0.639, 0.599], ["In", 0.7045, 0.3891, 0.2575], ["In", 0.138, 0.1959, 0.7144], ["La", 0.8965, 0.9651, 0.4866], ["In", 0.3052, 0.9291, 0.8223], ["O", 0.2548, 0.8685, 0.6569], ["O", 0.6446, 0.3411, 0.6238], ["O", 0.616, 0.5356, 0.3806], ["In", 0.509, 0.4584, 0.3133], ["O", 0.0874, 0.0649, 0.362], ["O", 0.8886, 0.5281, 0.2498], ["In", 0.6618, 0.0178, 0.5614], ["O", 0.25, 0.4124, 0.4097], ["La", 0.3517, 0.7508, 0.6792], ["In", 0.2289, 0.4195, 0.2854], ["O", 0.9104, 0.1621, 0.3866], ["O", 0.0574, 0.245, 0.2942], ["O", 0.9593, 0.0496, 0.6859], ["La", 0.6813, 0.8481, 0.7153], ["O", 0.0196, 0.4377, 0.4444], ["La", 0.2506, 0.176, 0.8428], ["In", 0.4016, 0.7429, 0.8178], ["In", 0.6253, 0.0437, 0.7833], ["O", 0.1855, 0.8185, 0.555], ["In", 0.9865, 0.7468, 0.4049], ["O", 0.676, 0.4605, 0.5212], ["O", 0.4605, 0.1024, 0.6578], ["La", 0.4539, 0.5133, 0.7484], ["In", 0.9552, 0.2527, 0.5584], ["O", 0.9119, 0.3931, 0.5458], ["In", 0.5845, 0.7503, 0.599], ["O", 0.4437, 0.2515, 0.4454], ["In", 0.8467, 0.1949, 0.3113], ["O", 0.3257, 0.5555, 0.8005], ["In", 0.7237, 0.0779, 0.4281], ["O", 0.9296, 0.6023, 0.3525], ["O", 0.1229, 0.4828, 0.2409], ["In", 0.3455, 0.6108, 0.3773], ["O", 0.6143, 0.6764, 0.8008], ["O", 0.491, 0.8391, 0.7486], ["O", 0.42, 0.3524, 0.8086], ["O", 0.7591, 0.9531, 0.7932], ["O", 0.6239, 0.8463, 0.5256], ["O", 0.0355, 0.3248, 0.6373], ["In", 0.2066, 0.0381, 0.4097], ["O", 0.0006, 0.4745, 0.7963], ["La", 0.9324, 0.1404, 0.8267], ["In", 0.1438, 0.1278, 0.2885], ["O", 0.6219, 0.2054, 0.7489], ["O", 0.1791, 0.8403, 0.3796], ["O", 0.9976, 0.85, 0.6519], ["O", 0.9519, 0.9578, 0.2713], ["O", 0.811, 0.7449, 0.8727], ["In", 0.2758, 0.9049, 0.3096], ["O", 0.7589, 0.9243, 0.4124], ["In", 0.5403, 0.5027, 0.5555], ["O", 0.1854, 0.8692, 0.7538], ["O", 0.1016, 0.0859, 0.7812], ["In", 0.5466, 0.1945, 0.3832], ["O", 0.1664, 0.1169, 0.4786], ["O", 0.1735, 0.5804, 0.718], ["O", 0.941, 0.6149, 0.4665], ["O", 0.7617, 0.7265, 0.4765], ["In", 0.597, 0.4376, 0.4463], ["In", 0.0746, 0.7442, 0.6221], ["O", 0.5163, 0.7137, 0.4127], ["H", 0.1433, 0.7411, 0.2367], ["H", 0.8989, 0.9781, 0.2508], ["H", 0.6911, 0.1709, 0.236], ["H", 0.0587, 0.4133, 0.2224], ["H", 0.7261, 0.0224, 0.904], ["H", 0.5171, 0.8396, 0.8983], ["H", 0.9603, 0.0175, 0.9096], ["H", 0.2168, 0.3954, 0.8559]]}, "structure_after_r2scan": {"lattice_angstrom": [[12.271, 0.0, 0.0], [-6.135, 10.627, 0.0], [0.0, 0.0, 26.257]], "sites_fractional": [["Mo", 0.0619, 0.6272, 0.0599], ["Te", 0.7278, 0.2835, 0.9894], ["Te", 0.7289, 0.2834, 0.1293], ["Mo", 0.2382, 0.9484, 0.06], ["Te", 0.895, 0.618, 0.9898], ["Te", 0.8946, 0.6169, 0.1306], ["Mo", 0.0623, 0.1234, 0.0608], ["Te", 0.7262, 0.7836, 0.9915], ["Te", 0.7278, 0.7826, 0.1317], ["Mo", 0.2359, 0.4488, 0.0607], ["Te", 0.8957, 0.1154, 0.9914], ["Te", 0.8965, 0.1187, 0.1309], ["Mo", 0.3855, 0.7729, 0.0613], ["Te", 0.0626, 0.4513, 0.9943], ["Te", 0.0582, 0.4492, 0.1232], ["Mo", 0.3878, 0.275, 0.0612], ["Te", 0.0606, 0.9445, 0.9965], ["Te", 0.0626, 0.9483, 0.1259], ["Mo", 0.5606, 0.624, 0.0612], ["Te", 0.2288, 0.2819, 0.9909], ["Te", 0.2282, 0.2824, 0.1312], ["Mo", 0.7373, 0.9503, 0.0616], ["Te", 0.3939, 0.6147, 0.991], ["Te", 0.3936, 0.6142, 0.1316], ["Mo", 0.5618, 0.1259, 0.0603], ["Te", 0.2305, 0.7829, 0.9896], ["Te", 0.228, 0.7829, 0.131], ["Mo", 0.7365, 0.4504, 0.0601], ["Te", 0.3954, 0.1171, 0.9902], ["Te", 0.3956, 0.1156, 0.1305], ["Mo", 0.8847, 0.7734, 0.0608], ["Te", 0.5612, 0.4503, 0.9954], ["Te", 0.5623, 0.4495, 0.127], ["Mo", 0.8868, 0.2749, 0.059], ["Te", 0.5615, 0.949, 0.9968], ["Te", 0.5616, 0.9505, 0.1264], ["O", 0.0193, 0.2713, 0.7464], ["In", 0.9086, 0.4621, 0.4101], ["In", 0.1563, 0.4544, 0.7705], ["O", 0.7859, 0.1723, 0.6118], ["O", 0.7226, 0.3474, 0.426], ["In", 0.4695, 0.1281, 0.4966], ["O", 0.3092, 0.9667, 0.4716], ["O", 0.7234, 0.0749, 0.7122], ["La", 0.2951, 0.3319, 0.4822], ["O", 0.0167, 0.0441, 0.8813], ["O", 0.7659, 0.9121, 0.6285], ["O", 0.7696, 0.9966, 0.3027], ["O", 0.3467, 0.3148, 0.2802], ["O", 0.7802, 0.2005, 0.8164], ["O", 0.7928, 0.7174, 0.7224], ["O", 0.7597, 0.0053, 0.8845], ["In", 0.665, 0.1949, 0.6664], ["In", 0.0863, 0.6742, 0.7677], ["In", 0.8657, 0.6561, 0.5313], ["O", 0.6881, 0.1311, 0.3584], ["O", 0.5509, 0.0397, 0.4428], ["O", 0.7877, 0.2477, 0.2512], ["O", 0.5813, 0.309, 0.3169], ["O", 0.5227, 0.7663, 0.8818], ["O", 0.9733, 0.7428, 0.8089], ["O", 0.9441, 0.3811, 0.3417], ["In", 0.1685, 0.9596, 0.5243], ["O", 0.1464, 0.7504, 0.2751], ["In", 0.091, 0.3549, 0.3846], ["O", 0.2672, 0.4075, 0.7071], ["In", 0.7485, 0.3319, 0.5567], ["In", 0.7747, 0.6429, 0.8021], ["O", 0.2754, 0.1664, 0.6762], ["O", 0.5329, 0.3967, 0.6941], ["In", 0.0299, 0.4982, 0.6556], ["O", 0.5165, 0.6814, 0.6741], ["O", 0.4159, 0.8255, 0.3525], ["O", 0.3969, 0.3553, 0.5804], ["O", 0.9996, 0.0987, 0.5612], ["In", 0.4428, 0.2531, 0.6307], ["La", 0.1258, 0.5768, 0.5163], ["O", 0.1949, 0.5971, 0.61], ["In", 0.4473, 0.1702, 0.2645], ["In", 0.5288, 0.3029, 0.7627], ["In", 0.916, 0.9903, 0.3551], ["O", 0.1712, 0.3911, 0.5339], ["O", 0.473, 0.0058, 0.2736], ["O", 0.1597, 0.3364, 0.8387], ["In", 0.8275, 0.3622, 0.7727], ["O", 0.726, 0.4641, 0.7771], ["La", 0.8953, 0.7037, 0.2843], ["O", 0.8571, 0.3607, 0.6907], ["O", 0.5093, 0.8915, 0.6058], ["O", 0.4379, 0.5654, 0.3109], ["O", 0.5758, 0.2788, 0.2104], ["La", 0.9963, 0.899, 0.743], ["O", 0.82, 0.1132, 0.5031], ["In", 0.7068, 0.7237, 0.4048], ["In", 0.9029, 0.1963, 0.6797], ["O", 0.6965, 0.5519, 0.2678], ["O", 0.3821, 0.078, 0.3639], ["In", 0.9592, 0.9695, 0.6183], ["In", 0.2988, 0.0229, 0.7058], ["O", 0.2582, 0.04, 0.2675], ["O", 0.9288, 0.6001, 0.5962], ["O", 0.2355, 0.7461, 0.8228], ["O", 0.8762, 0.7951, 0.3617], ["O", 0.3535, 0.0952, 0.5652], ["O", 0.3765, 0.1155, 0.7803], ["O", 0.4514, 0.6105, 0.5637], ["In", 0.4932, 0.6941, 0.4906], ["O", 0.3306, 0.7, 0.4635], ["In", 0.3708, 0.8697, 0.4257], ["In", 0.0086, 0.8608, 0.8758], ["O", 0.1993, 0.9789, 0.8734], ["O", 0.0467, 0.9015, 0.4549], ["In", 0.3818, 0.9545, 0.5963], ["La", 0.2717, 0.4491, 0.6139], ["In", 0.711, 0.8289, 0.8545], ["O", 0.5082, 0.5132, 0.481], ["O", 0.9892, 0.6414, 0.6939], ["O", 0.4822, 0.9656, 0.8385], ["O", 0.977, 0.8552, 0.5579], ["In", 0.0586, 0.5486, 0.2986], ["O", 0.606, 0.1438, 0.5457], ["La", 0.7677, 0.5484, 0.6689], ["O", 0.1991, 0.5341, 0.3396], ["In", 0.5856, 0.9595, 0.3172], ["O", 0.7055, 0.6409, 0.5979], ["In", 0.728, 0.3917, 0.2566], ["In", 0.1544, 0.2148, 0.7135], ["La", 0.8891, 0.9433, 0.4944], ["In", 0.3027, 0.9402, 0.8223], ["O", 0.2709, 0.8626, 0.6616], ["O", 0.6531, 0.3385, 0.6217], ["O", 0.6371, 0.5387, 0.3798], ["In", 0.5319, 0.4614, 0.3124], ["O", 0.1134, 0.0739, 0.3659], ["O", 0.9135, 0.5326, 0.2513], ["In", 0.6768, 0.0182, 0.5624], ["O", 0.2773, 0.4188, 0.4067], ["La", 0.3618, 0.7421, 0.6827], ["In", 0.2587, 0.4332, 0.284], ["O", 0.9297, 0.167, 0.3876], ["O", 0.0872, 0.2607, 0.3002], ["O", 0.9744, 0.0686, 0.6871], ["La", 0.7008, 0.8651, 0.7172], ["O", 0.0487, 0.4425, 0.4436], ["La", 0.2611, 0.1944, 0.8434], ["In", 0.4121, 0.7634, 0.8192], ["In", 0.6139, 0.0601, 0.7811], ["O", 0.1978, 0.8205, 0.5604], ["In", 0.0041, 0.7508, 0.4102], ["O", 0.6994, 0.4603, 0.5225], ["O", 0.4671, 0.1001, 0.6595], ["La", 0.4701, 0.526, 0.7469], ["In", 0.9773, 0.2552, 0.5553], ["O", 0.9333, 0.3968, 0.5467], ["In", 0.61, 0.7523, 0.6018], ["O", 0.4736, 0.2608, 0.4468], ["In", 0.8657, 0.1992, 0.313], ["O", 0.3434, 0.5886, 0.787], ["In", 0.745, 0.0831, 0.4292], ["O", 0.955, 0.6098, 0.3553], ["O", 0.1665, 0.5077, 0.2396], ["In", 0.3709, 0.6174, 0.3772], ["O", 0.6262, 0.684, 0.8005], ["O", 0.5138, 0.8624, 0.7512], ["O", 0.4306, 0.3629, 0.8069], ["O", 0.8327, 0.9368, 0.7903], ["O", 0.6525, 0.848, 0.527], ["O", 0.0488, 0.3304, 0.6337], ["In", 0.2258, 0.0361, 0.4133], ["O", 0.0071, 0.4879, 0.797], ["La", 0.9349, 0.1456, 0.8215], ["In", 0.1717, 0.1406, 0.2931], ["O", 0.633, 0.2214, 0.7444], ["O", 0.1957, 0.8441, 0.3838], ["O", 0.0622, 0.9077, 0.66], ["O", 0.9795, 0.9713, 0.2758], ["O", 0.8156, 0.747, 0.8783], ["In", 0.297, 0.9114, 0.314], ["O", 0.7811, 0.9279, 0.4159], ["In", 0.5629, 0.5043, 0.5552], ["O", 0.1811, 0.8827, 0.7558], ["O", 0.1194, 0.1111, 0.7813], ["In", 0.5686, 0.2013, 0.3844], ["O", 0.2082, 0.1247, 0.4814], ["O", 0.1701, 0.5886, 0.7157], ["O", 0.9665, 0.6185, 0.4704], ["O", 0.7789, 0.7111, 0.4758], ["In", 0.6282, 0.448, 0.4469], ["In", 0.0836, 0.7661, 0.6272], ["O", 0.5393, 0.7214, 0.4141], ["H", 0.1694, 0.7539, 0.2396], ["H", 0.9247, 0.9875, 0.2545], ["H", 0.7192, 0.1762, 0.2342], ["H", 0.1104, 0.4519, 0.2135], ["H", 0.6925, 0.0247, 0.8852], ["H", 0.5301, 0.8352, 0.9027], ["H", 0.9772, 0.0457, 0.913], ["H", 0.1932, 0.3993, 0.8653]]}, "definitions": "The barrier for holes is the channel's valence edge less the insulator's, and that for electrons is the insulator's conduction edge less the channel's. By our own rule, the glass's valence edge passes over one filled level for every 20 anions, which in oxides usually puts it 0.2 to 0.7 eV under the highest, and with nitrogen can put it further. Its conduction edge passes over up to as many empty levels that are spread over fewer than ten atoms.", "run_times": ["r²SCAN and HSE06 on the channel in our DFT code, 2 runs (3 to 12 atoms): 17 to 235 s each on 16 vCPUs (AMD EPYC, Intel Xeon).", "melt, quench and vibrations of the glass with PET-MAD, 6 runs (110 atoms): 834 to 1,153 s each on 4 vCPUs (Intel Xeon).", "r²SCAN relaxation of the glass in our DFT code, 6 runs (110 atoms): 163 to 472 s each on 16 vCPUs (AMD EPYC, Intel Xeon).", "levels of the glass in our DFT code, once with HSE06 and twice with dielectric-dependent PBE0, 6 runs (110 atoms): 335 to 518 s each on 16 vCPUs (AMD EPYC).", "melt and quench of the film with PET-MAD, 16 runs (162 atoms): 1,438 to 3,337 s each on 4 vCPUs (AMD EPYC, Intel Xeon).", "relaxation of the sheet on the film with PET-MAD and D3, 16 runs (198 atoms): 345 to 1,039 s each on 4 vCPUs (AMD EPYC, Intel Xeon).", "r²SCAN+rVV10 relaxation of the stack in our DFT code, 16 runs (198 atoms): 108 to 291 s each on 16 vCPUs (AMD EPYC, Intel Xeon)."]}